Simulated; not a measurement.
{"formula": "Tm2CrS4", "space_group": "Pca2_1", "property": "band gap", "method": {"name": "HSE06, without phonons or spin–orbit coupling", "program": "our DFT code", "known_error": "In our tests on 44 magnetic insulators of 3d metals, HSE06 missed the measured gap, mostly an edge of absorption, by 0.7 eV on average, and was usually too wide."}, "notes": ["Real 4f levels can lie within the gap, and absorb light below it.", "HSE06 can open a false gap in a magnetic chalcogenide, pnictide or intermetallic compound of V, Cr, Fe, Co or Ni that is really a metal, or make a real gap far too wide: in one of our tests three times the measured one.", "The remaining notes are on the crystal's structure and ground state.", "Tm is calculated as trivalent, with its 4f electrons held in the core, so their moment and levels are left out. Its PAW file is pslibrary's, regenerated with an added f projector that was set by agreement with VASP.", "r²SCAN can choose the wrong magnetic order, or give one to a crystal that really has none.", "r²SCAN puts the magnetic metals Cr, Fe and Co too low in energy beside many of their compounds, so this crystal's energy above the hull may be too high."], "caution": "The crystal's structure or ground state is in some doubt; see the notes after the results.", "values": {"band_gap_eV": 1.15, "gap_type": "direct", "valence_top_at": "Γ", "conduction_bottom_at": "Γ", "least_direct_gap_eV": 1.15}, "structure": {"cell": {"a": 12.438, "b": 7.413, "c": 12.442}, "sites": [["Tm", "4a", 0.1074, 0.1137, 0], ["Tm", "4a", 0.1288, 0.615, 0.361], ["Tm", "4a", 0.1347, 0.3657, 0.6935], ["Tm", "4a", 0.134, 0.8657, 0.6969], ["Cr", "4a", 0.1096, 0.6158, 0.9937], ["Cr", "4a", 0.1273, 0.1172, 0.3635], ["S", "4a", 0.009, 0.1175, 0.8085], ["S", "4a", 0.0258, 0.6178, 0.817], ["S", "4a", 0.0296, 0.6161, 0.5551], ["S", "4a", 0.0506, 0.1175, 0.5481], ["S", "4a", 0.21, 0.1147, 0.1865], ["S", "4a", 0.212, 0.6165, 0.1647], ["S", "4a", 0.2256, 0.8558, 0.9143], ["S", "4a", 0.238, 0.3522, 0.9083]], "relaxed_in": "r²SCAN", "starting_structure": "a calculated one from the Materials Project"}, "ground_state": {"method": "r²SCAN", "program": "our DFT code", "energy_above_hull_meV_per_atom": 25, "band_gap_eV": 0.27, "magnetic_order_without_4f_moments": "antiferromagnetic"}, "notes_on_the_results": {"notes": ["The remaining notes are on the crystal's structure and ground state.", "Calculated moments can open a gap as narrow as this crystal's in one that is really a metal, as r²SCAN's do in TaSe₂, though a real gap may also be wider."]}, "run_times": {"this_property": ["Our DFT code, HSE06 single point (56 atoms, 4 k-points, spin-polarised): 10 min on 32 vCPUs (Intel Xeon)."]}}